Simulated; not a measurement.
{"formula": "Sc3PdAuIn3", "space_group": "P-6", "property": "relaxed structure and formation energy", "method": {"name": "r²SCAN", "program": "our DFT code", "known_error": "On alloys and other crystals with few anions or none in our tests, it missed measured formation enthalpies by 0.05 eV per atom and volumes by 1.5% on average. Its competing phases and elements may have used any of our builds. Put on one zero, their energies agreed within 0.13 meV per atom in nine of ten, but about one magnetic run in fifty ended in another state."}, "notes": ["A learned potential took the relaxation's first steps, and DFT finished it. No distortion of lower symmetry was looked for, except any that an order of spins or orbitals brings, so the crystal may be unstable against one.", "The values with spin–orbit coupling rest on a further run, with no atom moved. All the others leave it out. In our tests on six compounds, our DFT code and VASP differed by 0.01 eV per atom on average in the coupling's effect on the formation energy.", "The hull is built from a list of measured and predicted phases of these elements, in the same method. Most of those were relaxed by a learned potential and then loosely by DFT, which in a few left the potential's cell as it was.", "In our tests the cohesive energies of 22 transition metals missed by 0.4 eV per atom on average, and a compound carries its elements' errors in proportion.", "The states at the Fermi level are averaged over about 0.1 eV.", "The formation energy is relative to hcp Sc (ferromagnetic in r²SCAN, unlike the real metal; the moments lower that metal by about 40 meV per Sc atom), fcc Pd (ferromagnetic in r²SCAN, unlike the real metal; the moments lower that metal by about 10 meV per Pd atom), fcc Au and tetragonal In.", "Our list of phases has no other structure of this formula, so none was compared."], "values": {"formation_energy_eV_per_atom": -0.74, "energy_above_hull_meV_per_atom": 9, "cohesive_energy_eV_per_atom": 4.09, "band_gap_eV": 0.0, "states_at_fermi_level_per_eV_per_atom": 0.56, "unenhanced_sommerfeld_coefficient_mJ_per_K2_per_mol_of_atoms": 1.33, "density_g_per_cm3": 7.86, "volume_Å3_per_atom": 20.68, "magnetic_order": "none", "formation_energy_with_spin_orbit_eV_per_atom": -0.751, "band_gap_with_spin_orbit_eV": 0.0, "states_at_fermi_level_with_spin_orbit_per_eV_per_atom": 0.57, "dimensions_of_bonding": 3, "is_polar": false, "nearest_neighbours_Å": {"Sc–Pd": 2.78, "Sc–Au": 2.86, "Pd–In": 2.92}, "neighbours": {"Sc": "2 Pd at 2.78 Å, 2 Au at 2.86 Å, 6 In (2 at 3.12, 2 at 3.16 and 2 at 3.23 Å) and 2 Sc at 3.40 Å", "Pd": "6 Sc at 2.78 Å and 3 In at 2.92 Å", "Au": "6 Sc at 2.86 Å, 3 In at 2.95 Å and 2 Au at 3.40 Å", "In": "1 Pd at 2.92 Å, 1 Au at 2.95 Å, 4 In (2 at 3.06 and 2 at 3.40 Å) and 6 Sc (2 at 3.12, 2 at 3.16 and 2 at 3.23 Å)"}, "shortest_distances_of_other_pairs_Å": {"Pd–Pd": 3.4}, "lowest_mixture_of_other_formulas": [{"formula": "Sc3PdAu2In3", "space_group": "P-62m", "share_of_atoms": 0.562, "formation_energy_eV_per_atom": -0.798, "structure_is_from": "OQMD"}, {"formula": "Sc5Pd2In4", "space_group": "Pbam", "share_of_atoms": 0.344, "formation_energy_eV_per_atom": -0.746, "structure_is_by_analogy": true}, {"formula": "ScIn2", "space_group": "Cmmm", "share_of_atoms": 0.094, "formation_energy_eV_per_atom": -0.467, "structure_is_from": "the Materials Project"}], "energy_above_that_mixture_meV_per_atom": 9}, "structure": {"cell": {"a": 7.497, "c": 3.399}, "sites": [["Sc", "3j", 0.0781, 0.3253, 0], ["Pd", "1b", 0, 0, 0.5], ["Au", "1d", "1/3", "2/3", 0.5], ["In", "3k", 0.43, 0.3309, 0.5]], "relaxed_in": "r²SCAN", "before_relaxation": {"source": "a calculated one from the Open Quantum Materials Database", "space_group": "P-6", "cell": {"a": 7.58, "c": 3.39}, "sites": [["Sc", "3j", 0.0762, 0.3246, 0], ["Pd", "1b", 0, 0, 0.5], ["Au", "1d", "1/3", "2/3", 0.5], ["In", "3k", 0.4299, 0.3307, 0.5]]}}, "notes_on_the_results": {"notes": ["The relaxed crystal is itself among the listed phases, one from OQMD.", "No lower state came from starting with parallel or opposed spins."]}, "run_times": {"relaxation_and_ground_state": ["The learned potential PET-MAD, first guess at the structure, which DFT may not use (8 atoms): 11 s on 4 vCPUs (Intel Xeon).", "Our DFT code, r²SCAN single point, 9 runs (8 atoms): from 10 s (300 k-points, light settings) to 24 s (735 k-points) on 4 vCPUs (AMD EPYC), summing to 2.6 min.", "Our DFT code, r²SCAN single point, 5 runs (spin-polarised, light settings): from 13 s (8 atoms, 275 k-points) to 37 s (16 atoms, 216 k-points) on 16 vCPUs (AMD EPYC), summing to 2.2 min.", "Our DFT code, r²SCAN relaxation, 2 runs (8 atoms): 10 s (275 k-points, 5 steps) and 15 s (735 k-points, 4 steps) on 16 vCPUs (AMD EPYC).", "Our DFT code, r²SCAN single point with band energies (8 atoms, 324 k-points, bands at 166 k-points): 16 s on 16 vCPUs (AMD EPYC).", "Our DFT code, r²SCAN single point with density of states (8 atoms, 144 k-points, 1,152-point k-mesh for the density of states): 20 s on 4 vCPUs (AMD EPYC).", "Our DFT code, r²SCAN+SOC single point with density of states (8 atoms, 144 k-points, 1,152-point k-mesh for the density of states): 19 s on 16 vCPUs (AMD EPYC).", "Together these used 64 vCPU-minutes."]}}